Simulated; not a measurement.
{"formula": "BaCaAsI", "space_group": "R3m", "property": "refractive index and optical absorption", "method": {"name": "r²SCAN+rVV10 by independent particles, moved to HSE06's gap, without excitons, local fields, phonons or spin–orbit coupling", "program": "dft", "known_error": "In our tests on 54 crystals with direct gaps over 1.2 eV, it missed the refractive index measured below the gap by 3% on average, while Abbe numbers were about a quarter too high, and absorption near the edge was often only half the measured."}, "notes": ["If p, d or f levels of I form a band edge, spin–orbit coupling mixes them, which can brighten a weak or forbidden transition, though not one that parity forbids, and can shrink the spread between polarisations.", "The onsets share the error of HSE06's gap. In our tests on 150 semiconductors to which it gave 1 to 4 eV, HSE06 missed the measured gap by 0.3 eV on average, and was up to about 1 eV too narrow in ionic ones.", "Coordinates of k are in the reciprocal axes of the conventional cell.", "The remaining notes are on the crystal's structure and ground state.", "The gap in r²SCAN+rVV10 is typically 20 to 30% too narrow, by our tests."], "structure": {"cell": {"a": 4.575, "c": 23.561}, "sites": [["Ba", "3a", 0, 0, 0], ["Ca", "3a", 0, 0, 0.4667], ["As", "3a", 0, 0, 0.7425], ["I", "3a", 0, 0, 0.2261]], "relaxed_in": "r²SCAN+rVV10", "starting_structure": "a calculated one from the Open Quantum Materials Database"}, "values": {"refractive_index_at_long_wavelengths": 2.41, "electronic_permittivity": 5.8, "refractive_index_at_589_nm": 2.8, "refractive_index_at_589_nm_by_polarisation": {"across c": 2.83, "along c": 2.73}, "birefringence_at_long_wavelengths": 0.008, "birefringence_at_589_nm": 0.106, "abbe_number": null, "onset_of_direct_absorption_at_1_per_μm_eV": 2.17, "onset_above_band_gap_eV": 0.19, "onset_of_direct_absorption_at_10_per_μm_eV": 2.52, "direct_absorption_at_589_nm_per_μm": 0, "efficiency_of_an_ideal_solar_cell_0.5_μm_thick_by_direct_absorption_percent": 17.0}, "ground_state": {"method": "r²SCAN+rVV10", "program": "dft", "energy_above_hull_meV_per_atom": 25, "magnetic_order": "none"}, "notes_on_the_results": {"notes": ["Every transition is moved up by 0.43 eV, which makes the least direct gap 2.15 eV, as in HSE06. The band gap in HSE06 is 1.97 eV, and without phonons nothing is absorbed between the two.", "The transition across r²SCAN+rVV10's least direct gap, at the zone-boundary point k = (0, 0.5, 1), is weak: its Kane energy 2|p|²/m is 0.48 eV, as a mean over polarisations (0.71 across c and 0.00 along c). The first transition at that point whose mean Kane energy is 1 eV or more lies 2.25 eV higher.", "Some polarisation reaches 1 per μm at 2.16 eV, and at 2.28 eV all of them do, a spread of 0.12 eV. By axis, it is first reached at 2.16 eV across c and 2.28 eV along c.", "Up to 9 eV, the mean ε₂, smoothed by 0.1 eV, has peaks of 6.3 at 4.0 eV, 6.7 at 5.4 eV, 6.0 at 6.8 eV and 5.3 at 8.2 eV.", "The mean index rises by 0.2301 from 656 to 486 nm, for an Abbe number of 7.8, which doesn't count, since the crystal absorbs at or near those wavelengths.", "Sunlight (AM1.5G) offers 15.2 mA/cm² above the band gap of 1.97 eV, of which a film 500 nm thick on a mirror, with no reflection at its front, absorbs 11.1 by direct transitions. With only the radiative loss of a perfect absorber with that gap, a film's efficiency would be 17.0%.", "Spin–orbit coupling, which is left out, narrows the band gap by 0.09 eV, but hardly changes the least direct one."]}, "run_times": {"this_property": ["HSE06 single point with band energies (4 atoms, 64 k-points, bands at 3 k-points): 35 s on 16 vCPUs (AMD EPYC).", "r²SCAN+rVV10 single point with independent-particle optics (4 atoms, 108 k-points, 61 bands, k·p interpolation between the k-points): 29 s on 4 vCPUs (Intel Xeon).", "r²SCAN+rVV10 single point with independent-particle optics (4 atoms, 108 k-points, 1 k-point for the optics, 19 empty bands): 26 s on 4 vCPUs (Intel Xeon).", "Together these used 13 vCPU-minutes."]}}